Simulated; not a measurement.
{"formula": "LaB3O6", "space_group": "C2/c", "property": "Seebeck coefficient against doping and temperature", "of": {"carriers": "electrons"}, "method": {"name": "Boltzmann equation at a constant relaxation time, on HSE06's bands with spin–orbit coupling", "program": "The DFT code and BoltzTraP2 26.3.1", "known_error": "In our only tests with gaps over 1 eV in r²SCAN, on three oxides and TiCoSb, whose gaps reach 2.2 eV, it fell short of all 14 measured coefficients, typically by a third. Our tests had bands that were fitted to HSE06's levels at fewer k-points."}, "notes": ["Each mass is that of one parabolic band with as many electrons and the same conductivity or Seebeck coefficient.", "The values without an axis are for grains of all orientations side by side. In so low a symmetry the axes are the conductivity's principal ones, which are found anew at each doping and temperature.", "While one sign of carrier conducts, the coefficient depends on how the relaxation time changes with energy, and not on its length. The second set of values has scattering in proportion to the density of states, which in doped crystals missed measurements by more, nearly always falling short, and sometimes had the wrong sign.", "Doping only moves the Fermi level in the static crystal's bands, which is crude at 10²¹ per cm³. Phonon drag and polarons are left out, and whether the crystal can be so doped or so heated isn't calculated.", "The remaining notes are on the crystal's structure and ground state.", "The gap in r²SCAN is typically 20 to 30% too narrow, by our tests."], "caution": "Some of these results are doubtful; see the notes after them.", "structure": {"cell": {"a": 9.943, "b": 8.177, "c": 6.515, "beta": 127.09}, "sites": [["La", "4e", 0, 0.1994, 0.25], ["B", "4e", 0, 0.7784, 0.25], ["B", "8f", 0.2264, 0.4304, 0.08], ["O", "8f", 0.1029, 0.3123, 0.9893], ["O", "8f", 0.1062, 0.1142, 0.7163], ["O", "8f", 0.2012, 0.4162, 0.4957]], "relaxed_in": "r²SCAN", "starting_structure": "a measured one from the Crystallography Open Database"}, "values": {"net_doping_per_cm3": [1e+18, 1e+19, 1e+20, 1e+21], "seebeck_coefficient_microvolt_per_K": {"300 K": [-682, -484, -289, -116], "600 K": [-759, -561, -363, -170], "900 K": [-794, -596, -398, -200]}, "seebeck_coefficient_with_scattering_by_density_of_states_microvolt_per_K": {"300 K": [-620, -422, -229, -76], "600 K": [-714, -515, -319, -134], "900 K": [-760, -562, -364, -170]}, "seebeck_coefficient_by_axis_microvolt_per_K": {"best conducting": {"300 K": [-688, -490, -295, -120], "600 K": [-762, -564, -366, -171], "900 K": [-793, -595, -396, -198]}, "second": {"300 K": [-684, -486, -291, -114], "600 K": [-753, -555, -356, -160], "900 K": [-786, -588, -390, -192]}, "third": {"300 K": [-647, -449, -254, -95], "600 K": [-761, -563, -367, -190], "900 K": [-822, -623, -426, -236]}}, "conductivity_over_relaxation_time_1e18_per_ohm_m_s": {"300 K": [0.011, 0.11, 1.1, 9.3], "600 K": [0.0084, 0.084, 0.83, 7.5], "900 K": [0.0064, 0.064, 0.64, 5.8]}, "conductivity_over_relaxation_time_by_axis_1e18_per_ohm_m_s": {"best conducting": {"300 K": [0.019, 0.19, 1.9, 17], "600 K": [0.015, 0.15, 1.5, 14], "900 K": [0.012, 0.12, 1.1, 11]}, "second": {"300 K": [0.01, 0.1, 1.0, 8.9], "600 K": [0.0077, 0.077, 0.76, 6.8], "900 K": [0.0057, 0.057, 0.56, 5.1]}, "third": {"300 K": [0.0038, 0.038, 0.36, 2.3], "600 K": [0.0025, 0.025, 0.24, 2.1], "900 K": [0.002, 0.02, 0.2, 1.9]}}, "fermi_level_above_the_conduction_band_bottom_eV": {"300 K": [-0.14, -0.08, -0.02, 0.07], "600 K": [-0.34, -0.22, -0.1, 0.03], "900 K": [-0.57, -0.39, -0.21, -0.02]}, "conductivity_mass_in_electron_masses": {"300 K": [2.6, 2.6, 2.6, 3.0], "600 K": [3.4, 3.4, 3.4, 3.8], "900 K": [4.4, 4.4, 4.4, 4.8]}, "seebeck_mass_in_electron_masses": {"300 K": [4.3, 4.3, 4.3, 4.3], "600 K": [3.9, 3.9, 3.9, 3.7], "900 K": [3.4, 3.4, 3.4, 3.2]}, "highest_power_factor_over_relaxation_time_1e10_W_per_m_K2_s": {"300 K": 14, "600 K": 22, "900 K": 23}, "doping_at_that_power_factor_per_cm3": {"300 K": 6e+20, "600 K": 9e+20, "900 K": 1e+21}, "seebeck_coefficient_at_that_power_factor_microvolt_per_K": {"300 K": -156, "600 K": -182, "900 K": -200}, "gap_of_these_bands_eV": 7.37}, "ground_state": {"method": "r²SCAN", "program": "dft", "energy_above_hull_meV_per_atom": 7, "magnetic_order": "none"}, "notes_on_the_results": {"notes": ["HSE06's levels were calculated at every k-point. A rough fit to them, from r²SCAN's bands, served only to choose the first of those k-points.", "The bands have a gap of 7.37 eV, against a gap of 5.39 eV in r²SCAN with spin–orbit coupling. HSE06 places f bands only roughly, so these results would be unreliable if the narrow f bands of La lay near a band edge, which this calculation doesn't tell.", "Within 0.3 eV of their bottom, the conduction bands have minima at a point near k = (0, 0.44, 0) (2 valleys) and at the zone-boundary point k = (1, 0, −0.5) (one valley, 0.20 eV higher). Here k is in the reciprocal axes of the conventional cell. Valleys with a barrier of under 15 meV between them count as one. Where two bands cross, the interpolation can make the crossing look like a valley.", "The sums count the calculated bands' states within 1.2 eV of the band edges, with BoltzTraP2's limit on the Fermi function's argument (fd._FD_XMAX) set to 60. For the second set, our script finds the mean squared velocity at each energy in bins of 0.005 meV, on up to eight randomly shifted k-meshes.", "BoltzTraP2 interpolated the bands from 313 k-points that symmetry leaves distinct, and misses further points near the edges by about 1 meV. As a check, the sums were repeated with those further points in the interpolation, with other random shifts. That changes the given tables of Seebeck coefficients and conductivities by 2% or less, with a coefficient's size taken as at least 86 μV/K and at most 500.", "The highest power factor is sought among the dopings of 10¹⁷ to 10²¹ per cm³ that give the coefficient the carriers' own sign, and leave the Fermi level within 0.5 eV of the gap. At 900 K it is still rising at one of those limits."]}, "run_times": {"this_property": ["r²SCAN+SOC single point with band energies, 6 runs (20 atoms, 48 k-points): from 12 s (bands at 10 k-points) to 35 s (bands at 86 k-points) on 16 vCPUs (AMD EPYC), summing to 2.7 min.", "Gaussian-process model of a hybrid's correction to the bands, 5 runs: 2 to 5 s each on 4 vCPUs (AMD EPYC), summing to 19 s.", "HSE06+SOC single point with band energies, 8 runs (20 atoms, 3×3×3 k-mesh, light settings): from 1.9 min (bands at 12 k-points) to 23 min (bands at 112 k-points) on 16 vCPUs, summing to 68 min.", "BoltzTraP2, band interpolation and Boltzmann transport, 2 runs (20 atoms, 25 bands): 73 s (313 irreducible k-points) and 82 s (345 irreducible k-points) on 4 vCPUs (AMD EPYC).", "BoltzTraP2, band interpolation and search for valleys (20 atoms, 25 bands, 313 irreducible k-points): 3 s on 4 vCPUs (AMD EPYC).", "Together these used 19 vCPU-hours."]}}